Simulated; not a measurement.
{"formula": "MgTi4Se8", "space_group": "C2/m", "property": "orbital make-up of the electronic states", "method": {"name": "r²SCAN, with Löwdin's projections of the states", "program": "our DFT code", "known_error": "In our tests on 61 crystals, our DFT code and VASP agreed within 0.05 eV on a centre and 1 point on a share nine times in ten, but another choice of orbitals often changes a share by 10 to 60% of itself, and typically moves a centre by 0.1 eV, or by 0.3 for an early metal's d and 0.7 for a metal's p."}, "notes": ["Our DFT code projects the states on free atoms' orbitals, made orthogonal by Löwdin's method, and our own script averages over energy, so counts and shares are approximate.", "A shell's centre is the mean energy of the middle 80% of its filled states, over all its element's atoms, and its marks are the means around their 10% and 90% points. Its count includes its share of the bonds, so a formally empty shell has one too.", "Energies are from the Fermi level, and states are counted down to −17 eV. A shell may have gaps between its marks, so its centre is a mean and needn't be a level. Weight in a distant band can pull a mark far out, and the centre too.", "Densities of states are of both spins, and are converged to about 5%, except beside narrow peaks and in dips. Those at the Fermi level are averaged over about 0.1 eV, so beside a steep edge they take in its tail.", "The rest of the states lies in shells that aren't named, such as most elements' outer s, or in no orbital, as between the atoms. Most metals' empty p shells aren't projected on, so their neighbours' counts and shares take in part of that weight.", "These states are calculated without spin–orbit coupling, which would split Se 4p.", "The remaining notes are on the crystal's structure and ground state.", "Without a U, r²SCAN can turn an insulating sulfide or selenide with moments into a metal, as r²SCAN did GaV₄S₈ in our tests, though most such metals had no gap in HSE06 either."], "caution": "The crystal's structure or ground state is in some doubt; see the notes after the results.", "values": {"filled_shells": {"Ti 3d": {"electrons_per_atom": 2.7, "centre_eV": -2.96, "lower_mark_eV": null, "upper_mark_eV": -0.4}, "Se 4p": {"electrons_per_atom": 4.7, "centre_eV": -3.4, "lower_mark_eV": -5.2, "upper_mark_eV": -1.8}}, "states_at_the_fermi_level_per_eV_per_atom": 0.5, "mean_states_per_eV_per_atom_in_ranges_from_the_fermi_level": {"−1.5 to 0 eV": 0.22, "−0.3 to 0 eV": 0.35, "0 to 0.3 eV": 0.56, "0 to 1.5 eV": 0.92}, "shares_at_the_fermi_level_percent": {"Ti 3d": 85, "Se 4p": 11, "the rest": 4}, "states_at_the_fermi_level_per_eV_per_atom_of_its_element": {"Ti 3d": 1.39, "Se 4p": 0.093}}, "structure": {"cell": {"a": 12.485, "b": 7.224, "c": 8.889, "beta": 133.83}, "sites": [["Mg", "2a", 0, 0, 0], ["Ti", "4h", 0, 0.2617, 0.5], ["Ti", "4i", 0.259, 0, 0.5097], ["Se", "4i", 0.029, 0, 0.7268], ["Se", "4i", 0.4631, 0, 0.2575], ["Se", "8j", 0.2159, 0.2497, 0.2607]], "relaxed_in": "r²SCAN", "starting_structure": "a calculated one from the Alexandria database"}, "ground_state": {"method": "r²SCAN", "program": "our DFT code", "energy_above_hull_meV_per_atom": 4, "magnetic_order": "ferromagnetic", "kind_of_order_is_decided_in_this_method": false}, "notes_on_the_results": {"notes": ["Part of Ti 3d lies far down, among the s bands, which pull its lower mark down to −7.1 eV, so that isn't given as a value.", "Within 1.5 eV of the Fermi level the density of states, per eV and atom and averaged over about 0.1 eV, is highest (1.58) at +0.85 eV. Within 1.5 eV of the Fermi level it is lowest (0.087) at −0.70 eV.", "The remaining notes are on the crystal's structure and ground state.", "Learned potentials relaxed some other structures of this formula and put them higher, and DFT didn't calculate them, so one may still be lower.", "The magnetic order is undecided, since the lowest states are too close to rank with confidence. DFT often gives a metal weak moments that the real one lacks, so this one's may not be real."]}, "run_times": {"this_property": ["Our DFT code, r²SCAN single point with density of states (13 atoms, 7×7×7 k-mesh, 12×12×12 k-mesh for the density of states, spin-polarised): 2.9 min on 16 vCPUs (AMD EPYC)."]}}